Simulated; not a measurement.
{"formula": "Cs3Sb2Cl9", "space_group": "P321", "property": "relaxed structure and ground state", "method": {"name": "revTPSS", "program": "VASP 6.6.1", "in_general": "The crystal is relaxed with density functional theory in VASP, a plane-wave PAW code, using revTPSS, a meta-GGA functional, with spin. DFT starts from a learned potential's guess (PET-MAD or PET-OMat) where that lies near the starting structure, and from the starting structure too where the guess goes far. A few collinear magnetic orders are tried wherever a moment survives, and the relaxation keeps the starting symmetry unless such an order lowers it. All this is at 0 K, for perfectly ordered crystals, without zero-point energy, spin–orbit coupling, a Hubbard U or long-range dispersion forces. VASP gives the energies, forces and stresses, and our own optimiser moves the atoms and the cell, with the stress corrected for the finite cutoff.", "caveats": ["In our tests this functional took one or more elements, which it isn't run on, to energies that seem too low by over 0.1 eV per atom. A compound could do the same."]}, "structure": {"cell": {"a": 7.827, "c": 9.397}, "sites": [["Cs", "1a", 0, 0, 0], ["Cs", "2d", "1/3", "2/3", 0.3319], ["Sb", "2d", "1/3", "2/3", 0.819], ["Cl", "3e", 0.476, 0, 0], ["Cl", "6g", 0.1665, 0.8064, 0.6689]], "relaxed_in": "revTPSS", "starting_structure": "a measured one from the Crystallography Open Database", "before_relaxation": {"space_group": "P321", "cell": {"a": 7.633, "c": 9.345}, "sites": [["Cs", "1a", 0, 0, 0], ["Cs", "2d", "1/3", "2/3", 0.3241], ["Sb", "2d", "1/3", "2/3", 0.8139], ["Cl", "3e", 0.4706, 0, 0], ["Cl", "6g", 0.1517, 0.7947, 0.6781]]}}, "values": {"volume_Å3_per_atom": 35.61, "density_g_per_cm3": 3.2, "formation_energy_eV_per_atom": -1.475, "band_gap_eV": 2.45, "least_direct_gap_eV": 2.62, "magnetic_order": "none"}, "measured": ["Measured at an unlisted temperature: a = 7.633 Å and c = 9.345 Å (Zeitschrift für Kristallographie 134, 142, 1971; COD 8104220). The relaxed volume is 5.7% larger. In the measured cell, the relaxed fractional coordinates put every atom within 0.14 Å of its measured place."], "notes_on_the_results": {"notes": ["Relaxed Cs₃Sb₂Cl₉: space group P321, 14 atoms in the primitive cell, 35.61 Å³ per atom, 3.20 g/cm³", "Neighbours: Cs1 has 12 Cl (3 at 3.73, 6 at 3.96 and 3 at 4.10 Å) [CsCl₁₂ cuboctahedron]. Cs2 has 12 Cl at 3.79 to 4.02 Å [CsCl₁₂ cuboctahedron]. Sb has 6 Cl (3 at 2.51 and 3 at 2.83 Å). Cl1 has 2 Sb at 2.83 Å (172° apart) and 4 Cs (1 at 3.73, 2 at 3.86 and 1 at 4.10 Å). Cl2 has 1 Sb at 2.51 Å and 4 Cs at 3.79 to 4.02 Å.", "DFT ends in this structure both from the starting structure and from a learned potential's guess.", "Formation energy: −1.475 eV per atom, from bcc Cs (space group Im-3m), rhombohedral Sb (space group R-3m) and Cl₂ molecules.", "Magnetism: no moments survive from a start with parallel spins.", "Band gap (revTPSS): 2.45 eV, indirect, from Γ to A. The least direct gap is 2.62 eV, at Γ."]}, "run_times": {"this_calculation": ["VASP, revTPSS single point, 2 runs (14 atoms, 18 k-points, spin-polarised, light settings): 7.6 to 63 min each on 4 vCPUs (AMD EPYC).", "The learned potential PET-OMat, finite-difference Hessian to precondition DFT's relaxation, 4 runs (14 atoms): 8 to 11 s each on 4 vCPUs (AMD EPYC), summing to 40 s.", "VASP, revTPSS relaxation, 3 runs (14 atoms): from 4.7 min (18 k-points, 4 steps) to 13 min (18 k-points, 7 steps) on 16 vCPUs, summing to 23 min.", "VASP, revTPSS relaxation (14 atoms, 9 k-points, 5 steps): 12 min on 4 vCPUs (AMD EPYC).", "VASP, revTPSS single point with band energies (14 atoms, 18 k-points, bands at 58 k-points): 9.6 min on 16 vCPUs (AMD EPYC).", "Together these used 14 vCPU-hours."]}}